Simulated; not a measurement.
{"formula": "Nb12WSn3", "space_group": "Pmmm", "property": "Bader charges", "method": {"name": "r²SCAN, with Bader's analysis of the density", "program": "our DFT code", "known_error": "In our tests on over 100 crystals, our DFT code's and VASP's mean charges of an element differed by 0.01 e in the median, and by about 0.3 e at most, in perchlorates, where our DFT code's match a calculation with all the electrons."}, "notes": ["Sites are numbered by element in the order of the structure's list, and are given only where an element's atoms differ by 0.05 e or more.", "A Bader charge is not an oxidation state: in a salt it's usually smaller, and in an alloy it also counts how the atoms share the space.", "Our own script averages the atoms' charges, and gives any maximum of the density on a bond between two like atoms of a non-metal or metalloid to those atoms.", "Electrons between the atoms, as in an electride, count as an atom's unless the density has a maximum there.", "The values leave out spin–orbit coupling."], "structure": {"cell": {"a": 5.275, "b": 5.286, "c": 10.546}, "sites": [["Nb", "2i", 0.2589, 0, 0], ["Nb", "2j", 0.2491, 0, 0.5], ["Nb", "2r", 0, 0.5, 0.1176], ["Nb", "2r", 0, 0.5, 0.3718], ["Nb", "4v", 0.5, 0.2578, 0.2431], ["W", "1f", 0.5, 0.5, 0], ["Sn", "1h", 0.5, 0.5, 0.5], ["Sn", "2q", 0, 0, 0.2499]], "relaxed_in": "r²SCAN", "starting_structure": "a calculated one from the Alexandria database"}, "values": {"mean_charges_e": {"Nb": 0.35, "W": -1.19, "Sn": -1.01}, "charges_of_unlike_sites_e": {"Nb1": 0.39, "Nb2": 0.34, "Nb3": 0.38, "Nb4": 0.32, "Nb5": 0.35, "Sn1": -0.97, "Sn2": -1.04}, "mean_basin_volumes_Å3": {"Nb": 17.0, "W": 22.0, "Sn": 22.5}}, "ground_state": {"method": "r²SCAN", "program": "our DFT code", "energy_above_hull_meV_per_atom": 0, "magnetic_order": "none"}, "run_times": {"this_property": ["Our DFT code, r²SCAN single point with Bader charges (16 atoms, 294 k-points): 39 s on 16 vCPUs (Intel Xeon)."]}}